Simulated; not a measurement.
{"formula": "Pd2AgAu5", "space_group": "Pbam", "property": "plasma frequency and Fermi velocity", "method": {"name": "r²SCAN", "program": "The DFT code and BoltzTraP2 26.3.1", "known_error": "In our tests on 28 metals, its plasma frequencies missed the measured ones by 13% in the median and were mostly too high, most of all in the magnets Fe and FeSn, at 1.7 and 2.6 times the measured."}, "notes": ["BoltzTraP2 interpolated the bands from 6335 irreducible k-points. The sums over the Fermi surface are at 300 K, without spin–orbit coupling. The plasma frequency is Drude's, unscreened. All electrons are taken to have one mean free path λ, which isn't calculated. Correlations that make electrons heavier are left out."], "values": {"plasma_frequency_eV": 6.29, "rms_fermi_velocity_1e5_m_per_s": 9.21, "resistivity_times_mean_free_path_1e-16_ohm_m2": 12.1, "lowest_plasma_frequency_eV": 6.23, "highest_plasma_frequency_eV": 6.31, "resistivity_times_mean_free_path_along_best_axis_1e-16_ohm_m2": 11.8, "resistivity_times_mean_free_path_along_worst_axis_1e-16_ohm_m2": 12.6}, "structure": {"cell": {"a": 5.752, "b": 11.528, "c": 4.05}, "sites": [["Pd", "4g", 0.2489, 0.3748, 0], ["Ag", "2b", 0, 0, 0.5], ["Au", "2d", 0, 0.5, 0.5], ["Au", "4g", 0.2498, 0.1243, 0], ["Au", "4h", -0.0003, 0.751, 0.5]], "relaxed_in": "r²SCAN", "starting_structure": "a calculated one from the Alexandria database"}, "ground_state": {"method": "r²SCAN", "program": "dft", "energy_above_hull_meV_per_atom": 3, "magnetic_order": "none"}, "notes_on_the_results": {"notes": ["The plasma frequency is 6.31 eV along c, 6.31 along a and 6.23 along b, with a root mean square of 6.29. On their own k-mesh, these sums have 0.30 states per eV and atom at the Fermi level.", "The resistivity times λ is 11.8 × 10⁻¹⁶ Ω m² along a, 11.8 along c and 12.6 along b, with a harmonic mean of 12.1."]}, "run_times": {"this_property": ["r²SCAN single point with band energies, 25 runs (16 atoms, 180 k-points): from 24 s (bands at 360 k-points) to 71 s (bands at 576 k-points) on 16 vCPUs, summing to 18 min.", "BoltzTraP2, band interpolation and Boltzmann transport, 5 runs (16 atoms, 10 bands): from 17 s (64 irreducible k-points) to 69 s (2,376 irreducible k-points) on 4 vCPUs (AMD EPYC), summing to 2.6 min.", "BoltzTraP2, band interpolation and Boltzmann transport (16 atoms, 10 bands, 6,335 irreducible k-points): 2.5 min on 32 vCPUs (AMD EPYC).", "Together these used 6.3 vCPU-hours."]}}